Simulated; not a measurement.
{"formula": "V2O3", "space_group": "R-3c", "property": "relaxed structure and ground state", "method": {"name": "PBE+D3", "program": "dft", "in_general": "The crystal is relaxed with density functional theory in a plane-wave PAW code, using PBE+D3, with spin. That is PBE, a GGA functional, with the D3(BJ) correction for dispersion forces. DFT starts from a learned potential's guess (PET-MAD or PET-OMat) where that lies near the starting structure, and from the starting structure too where the guess goes far. A few collinear magnetic orders are tried wherever a moment survives, and the relaxation keeps the starting symmetry unless such an order lowers it. All this is at 0 K, for perfectly ordered crystals, without zero-point energy, spin–orbit coupling or a Hubbard U.", "caveats": ["The ground state's runs didn't search the filling of the open d or f shell, so a state of lower energy, perhaps with a gap, may have been missed."]}, "values": {"volume_Å3_per_atom": 9.64, "density_g_per_cm3": 5.17, "formation_energy_eV_per_atom": -2.278, "band_gap_eV": 0.0, "magnetic_order": "antiferromagnetic", "net_spin_moment_μB_per_formula_unit": 0.0, "largest_atomic_spin_moment_μB": 1.08}, "structure": {"cell": {"a": 4.845, "c": 14.219}, "sites": [["V", "12c", 0, 0, 0.1578], ["O", "18e", 0.3223, 0, 0.25]], "relaxed_in": "PBE+D3", "starting_structure": "a measured one from the Crystallography Open Database", "before_relaxation": {"space_group": "R-3c", "cell": {"a": 4.942, "c": 14.016}, "sites": [["V", "12c", 0, 0, 0.1533], ["O", "18e", 0.3198, 0, 0.25]]}}, "measured": ["Measured at an unlisted temperature: a = 4.942 Å and c = 14.016 Å (Rozier et al., Zeitschrift für anorganische und allgemeine Chemie 628, 1236, 2002; COD 1532124). The relaxed volume is 2.5% smaller. In the measured cell, the relaxed fractional coordinates put every atom within 0.07 Å of its measured place."], "notes_on_the_results": {"notes": ["Relaxed V₂O₃: space group R-3c, 10 atoms in the primitive cell, 9.64 Å³ per atom, 5.17 g/cm³", "Neighbours: V has 6 O (3 at 1.95 and 3 at 2.04 Å) [VO₆ octahedron, angles 83 to 93°]. O has 4 V (2 at 1.95 and 2 at 2.04 Å). The shortest V–V distance is 2.62 Å.", "Formation energy: −2.278 eV per atom, from bcc V (space group Im-3m) and O₂ molecules.", "Magnetism: antiferromagnetic, with no net moment. Spins are opposed in all of the V–V pairs at 2.62 Å and in 1/3 at 2.81 Å. The moments within atomic spheres, whose radii are about 0.4 of each atom's shortest bond and so grow with it, are V ±1.08 μB.", "This is the lowest state found from 12 collinear starts. On the structure relaxed from parallel spins, rougher runs with fewer k-points give the states these energies in meV per V, by the share of V–V pairs that are opposed: parallel (0.8 μB on V), 0; this order (all at 2.57 Å, 1/3 at 2.78 Å and 2/3 at 3.65 Å), +6.2; all at 2.57 Å, 2/3 at 2.78 Å and 1/3 at 3.65 Å, +7.1; half at 2.57 Å, all at 2.78 Å and half at 3.65 Å, +15.8. With each relaxed and with the full k-points, this state lies 5.9 meV per V below parallel spins. The list leaves out further states, from +16.3 up.", "This order strains the crystal by up to 1.2% and shifts atoms by up to 0.04 Å, which is averaged out in the structure above. Before that averaging, V has 6 O at 1.93 to 2.04 Å.", "Band gap (PBE+D3): none, so it is a metal. The density of states at the Fermi level, averaged over about 0.1 eV, is 0.44 per eV per atom."]}, "run_times": {"this_calculation": ["PBE+D3 single point, 15 runs: from 4 s (10 atoms, 200 k-points, light settings) to 65 s (10 atoms, 1,024 k-points, spin-polarised) on 4 vCPUs (Intel Xeon), summing to 6.3 min.", "PBE+D3 single point, 5 runs (spin-polarised): from 23 s to 59 s (both of those: 20 atoms, 512 k-points) on 16 vCPUs, summing to 3.0 min.", "PBE+D3 relaxation, 5 runs (spin-polarised): from 67 s (10 atoms, 432 k-points, 8 steps) to 4.1 min (20 atoms, 256 k-points, 7 steps) on 16 vCPUs, summing to 9.8 min.", "PBE+D3 single point with band energies (20 atoms, 512 k-points, bands at 327 k-points, spin-polarised): 64 s on 16 vCPUs (Intel Xeon).", "s-dftd3, D3 dispersion energies at several volumes (10 atoms): 1 s on 4 vCPUs (AMD EPYC).", "Together these used 4.1 vCPU-hours."]}}